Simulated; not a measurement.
{"material": "amorphous Ge₆₃Nb₂₉Ti₈ oxide", "nominal_atomic_percent": {"Ge": 20.03, "Nb": 9.22, "O": 68.2, "Ti": 2.54}, "how_its_cells_were_made": "The learned potential PET-MAD-S 1.6 cooled 6 melts of about 100 atoms (starting temperature 3100 to 4200 K) at 67 to 91 K/ps, with its pressure corrected to DFT's, to 45% of their starting temperature, and then to 300 K in a few ps. VASP, in r²SCAN+rVV10 without spin, then relaxed each glass's atoms and volume at 0 K. Springs kept the hot anions from pairing. So fast a quench leaves more disorder than a real glass has, and the composition may really crystallise or unmix.", "cells": 6, "density": {"method": "The volume that VASP's r²SCAN+rVV10 gave after the learned potential's quench.", "known_error": "It was 4% from the measured density (root mean square) in 45 oxide glasses and dense films.", "caution": "Some of these results are doubtful; see the notes after them.", "g_per_cm3": 3.8, "notes_on_the_results": {"caution": ["In cell 5, 8.1% of the volume lies over 2.2 Å from any atom, where another cell of this glass has 1%. Such holes can put the density, the conductivity and the dielectric constants far under a dense film's."]}}, "thermal_conductivity": {"method": "Calculated by the harmonic theory of Allen and Feldman, in r²SCAN+rVV10 without spin, by our plane-wave PAW DFT code. That relaxed each cell's atoms again at its volume, to 0.003 eV/Å, and found its force constants by perturbation theory, at 500 eV and Γ. They were interpolated to 4×4×4 wavevectors, with the long-ranged forces of the Born charges. A mode's diffusivity sums its couplings to the others by the heat flux, and we gave that sum's delta function a Gaussian's standard deviation of 1.1 to 1.2 meV, which is four spacings of the lower half of the modes. The modes have Bose–Einstein statistics, and the structure is frozen at every temperature. Anharmonicity, the long free paths of sound waves, any electrons' heat and a film's interfaces are left out.", "known_error": "It usually reads low, and it failed its check on films. For about 55 bulk oxide glasses at room temperature, it gave a median 0.8 of the measured value, and 0.65 to 1.1 for eight in ten. About a quarter of those were measured as diffusivities, which we multiplied by our own heat capacities. For 19 oxide and nitride films the median was 0.8 too, but that range was 0.5 to 1.6, and it predicted the changes between one laboratory's films no better than assuming none. In–Zn and In–Ga–Zn oxides read 0.45 to 0.75, and no oxide of Hf or Zr could be checked. Other temperatures are nearly unchecked, and the cold values can be much lower still, as Si₃N₄'s was at 100 K.", "numerical_tests": "In tests on three to fourteen oxide cells each, other k-points, a higher cutoff or HSE06 moved the value at 300 K by under 2%. Twice the atoms moved Al₂O₃'s by 2%, and SiO₂'s by −1 ± 8%. VASP's force constants, with our own sum, agreed within 3% in two cells.", "cautions": ["Some of these results are doubtful; see the notes after them."], "at_300_k_w_per_m_k": 0.625, "its_standard_error_over_the_cells": 0.02, "by_cell_at_300_k_w_per_m_k": {"1": 0.638, "2": 0.629, "3": 0.69, "4": 0.633, "5": 0.525, "6": 0.632}, "thermal_diffusivity_at_300_k_mm2_per_s": 0.326, "by_temperature_w_per_m_k": {"100 K": 0.367, "150 K": 0.473, "200 K": 0.541, "250 K": 0.589, "300 K": 0.625, "400 K": 0.672, "500 K": 0.701, "600 K": 0.719}, "notes_on_the_results": {"cautions": ["In cells 2, 5 and 6, some interpolated modes away from Γ are imaginary, and are left out."]}}, "minimum_thermal_conductivity": {"method": "Cahill and Pohl's formula, for comparison, with the speeds of sound from Voigt's averages of VASP's r²SCAN+rVV10 elastic constants. For those a learned potential proposed how the ions follow a strain.", "known_error": "For about 75 oxides and nitrides, the value at 300 K was a median 1.0 times the measured one, and 0.7 to 1.6 for eight in ten. Such cells' Young's moduli average about a fifth under the measured ones, so the speeds are probably a tenth low.", "longitudinal_and_transverse_speeds_km_per_s": [4.07, 2.32], "at_300_k_w_per_m_k": 0.73, "at_high_temperature_w_per_m_k": 0.78}, "thermodynamics": {"method": "Our harmonic sums over the same r²SCAN+rVV10 modes of our DFT code, at constant volume.", "known_error": "They weren't checked against measurements. They leave out anharmonicity, expansion, the glass transition and the configurational entropy.", "heat_capacity_j_per_g_k": {"100 K": 0.216, "150 K": 0.317, "200 K": 0.395, "250 K": 0.456, "300 K": 0.504, "400 K": 0.569, "500 K": 0.61, "600 K": 0.635}, "vibrational_entropy_at_300_k_j_per_k_and_mole_of_atoms": 19.3, "zero_point_energy_mev_per_atom": 76.8}, "vibrations": {"method": "Our sums over the same harmonic r²SCAN+rVV10 modes and Allen–Feldman diffusivities of our DFT code, with the cells pooled. A participation ratio is 1 where all atoms share a mode's energy equally.", "known_error": "They weren't checked against measurements. In four cells of various glasses, VASP's wavenumbers agreed within about 5 cm⁻¹ (root mean square). So small a cell describes the lowest band poorly, and overstates a localised mode's participation ratio.", "columns": ["per cent of the modes", "their mean diffusivity in mm²/s", "per cent of the conductivity at 300 K", "their mean participation ratio at Γ", "per cent of the infrared intensity at Γ, by the Born charges of every cell"], "by_wavenumber_per_cm": {"0 to 100": [10.0, 0.634, 26.9, 0.39, 0.3], "100 to 200": [16.8, 0.423, 29.3, 0.45, 2.1], "200 to 300": [17.9, 0.326, 22.4, 0.44, 10.1], "300 to 400": [12.2, 0.215, 9.1, 0.35, 7.4], "400 to 500": [9.1, 0.13, 3.5, 0.21, 8.3], "500 to 600": [9.2, 0.12, 2.8, 0.19, 10.9], "600 to 700": [4.4, 0.116, 1.0, 0.09, 13.7], "700 to 800": [7.1, 0.177, 2.0, 0.15, 26.0], "800 to 900": [6.0, 0.238, 1.8, 0.19, 16.0], "900 to 1000": [6.7, 0.183, 1.2, 0.13, 4.7], "1000 to 1100": [0.7, 0.069, 0.0, 0.06, 0.5]}}, "dielectric_response": {"method": "Perturbation theory in r²SCAN+rVV10 by our DFT code, on a shifted 2×2×2 mesh, with the ions' part from the harmonic modes at Γ. One soft mode can dominate that part in a cell, so these are medians over every cell.", "known_error": "These weren't themselves checked against measurements. In 356 oxide cells both constants were a median 2% above those of a method in VASP, whose static constant erred by about 25% against measured oxides. That one was 1.6 to 1.8 times too high for five of nine films with much La or Zr, and only 0.4 to 0.6 of the four highest measured constants, those of Nb₂O₅, SrTa₂O₆, LaLuO₃ and a bismuth borate.", "electronic_dielectric_constant": 3.2, "static_dielectric_constant": 9.17, "mean_born_charges_e": {"Ge": 3.68, "Nb": 5.41, "O": -1.97, "Ti": 4.25}}, "run_times": ["r²SCAN+rVV10 relaxation, perturbation theory with a field and Allen–Feldman sums in our DFT code, 6 runs (97 to 104 atoms): 542 to 988 s each on 16 vCPUs (AMD EPYC)."]}